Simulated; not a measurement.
{"formula": "AcCrOsO6", "space_group": "P312", "property": "band gap", "method": {"name": "HSE06, without phonons or spin–orbit coupling", "program": "dft", "known_error": "In our tests on 44 magnetic insulators of 3d metals, HSE06 missed the measured gap, mostly an edge of absorption, by 0.7 eV on average, and was usually too wide."}, "notes": ["Whether the gap is direct is judged in the zone of the magnetic cell, which is twice as large as the crystal's primitive cell and folds its bands.", "HSE06 with spin–orbit coupling isn't set up here for magnets.", "Spin–orbit coupling, which is left out, may change this gap.", "An atomic sphere holds only a third to three quarters of a 4d or 5d ion's spin.", "The remaining notes are on the crystal's structure and ground state.", "The magnetic orders were compared without spin–orbit coupling, which is strong on Os, and can change which is lowest.", "r²SCAN+U can choose the wrong magnetic order, or give one to a crystal that really has none."], "caution": "Some of these results are doubtful; see the notes after them.", "values": {"band_gap_eV": 1.12, "gap_type": "indirect", "least_direct_gap_eV": 1.33, "band_gap_with_spin_orbit_eV": null, "sizes_of_the_largest_moments_within_atomic_spheres_μB": {"Cr": 2.38, "Os": 0.9, "O": 0.11}}, "structure": {"cell": {"a": 5.184, "c": 5.317}, "sites": [["Cr", "1a", 0, 0, 0], ["Ac", "1d", "1/3", "2/3", 0.5], ["Os", "1e", "2/3", "1/3", 0], ["O", "6l", 0.3394, 0.0497, 0.7977]], "relaxed_in": "r²SCAN+U (U = 1 eV on Cr)", "starting_structure": "a calculated one from the Alexandria database"}, "ground_state": {"method": "r²SCAN+U", "program": "dft", "energy_above_hull_meV_per_atom": 19, "band_gap_eV": 0.0, "band_gap_with_spin_orbit_eV": 0.0, "magnetic_order": "antiferromagnetic"}, "notes_on_the_results": {"notes": ["HSE06 can hold up moments and open a false gap in a compound of a 4d or 5d metal that is really a metal, as many ruthenates and molybdates are.", "The structure was relaxed as a metal's, since r²SCAN+U leaves it no gap.", "The remaining notes are on the crystal's structure and ground state.", "In its magnetic order, a distortion strains the crystal by up to 1.8% and shifts atoms by up to 0.04 Å, which is averaged out in the structure that is given.", "The crystal comes out as a metal with its U, which suits insulators: a U favours moments, and an order of charges or orbitals that would open a gap can be missed."]}, "run_times": {"this_property": ["HSE06 single point with band energies, 2 runs (18 atoms, 45 k-points, spin-polarised): 99 s (bands at 14 k-points) and 2.7 min (bands at 8 k-points) on 32 vCPUs (Intel Xeon)."]}}